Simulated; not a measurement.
{"formula": "Sr5Ge2", "space_group": "C2/c", "property": "electric field gradients and quadrupole couplings", "method": {"name": "r²SCAN", "program": "dft", "known_error": "In our tests on 74 crystals, 83 quadrupole couplings of various elements lay typically 10% from the measured ones, and within 25% four times in five, though small ones can be far off."}, "notes": ["The gradients are for atoms at rest. Vzz is the tensor's principal value of largest size. A coupling is the size of eQVzz/h, for the isotope's tabulated quadrupole moment Q (Stone, IAEA, INDC(NDS)-0833, 2021). A site's number counts its element's sites in the structure's order."], "caution": "Some of these results are doubtful; see the notes after them.", "values": {"sites": {"Sr1": {"Vzz_1e21_V_per_m2": -4.92, "asymmetry": 0.2, "isotope": "87Sr", "quadrupole_coupling_size_MHz": 36.3, "highest_NQR_line_MHz": 6.03}, "Sr2": {"Vzz_1e21_V_per_m2": -6.21, "asymmetry": 0.67, "isotope": "87Sr", "quadrupole_coupling_size_MHz": 45.8, "highest_NQR_line_MHz": 7.34}, "Sr3": {"Vzz_1e21_V_per_m2": -2.3, "asymmetry": 0.77, "isotope": "87Sr", "quadrupole_coupling_size_MHz": 16.9, "highest_NQR_line_MHz": 2.68}, "Ge": {"Vzz_1e21_V_per_m2": 3.09, "asymmetry": 0.58, "Vzz_axis": "towards a neighbouring Sr", "isotope": "73Ge", "quadrupole_coupling_size_MHz": 14.6, "highest_NQR_line_MHz": 2.37}}}, "structure": {"cell": {"a": 17.596, "b": 7.444, "c": 8.174, "beta": 95.5}, "sites": [["Sr", "4e", 0, 0.0586, 0.25], ["Sr", "8f", 0.0896, 0.3771, 0.9231], ["Sr", "8f", 0.2202, 0.0586, 0.3177], ["Ge", "8f", 0.1048, 0.2256, 0.5604]], "relaxed_in": "r²SCAN", "starting_structure": "a calculated one from the Alexandria database"}, "ground_state": {"method": "r²SCAN", "program": "dft", "energy_above_hull_meV_per_atom": 46, "magnetic_order": "none"}, "notes_on_the_results": {"notes": ["By Löwdin's projections, Ge's p orbital along the axis of Vzz holds 1.10 electrons, and the two across it 1.15 each on average. These counts move charge from anions to cations, so they compare only between sites with like neighbours, and to about 0.03 electron. In our tests an imbalance of under 0.2 electron followed the gradient poorly.", "At Sr1, Sr2 and Sr3, a coarser mesh of k-points may change the gradient by up to a quarter, or by 0.04 × 10²¹ V/m² where it is small."]}, "run_times": {"this_property": ["r²SCAN single point with electric field gradients, 2 runs (14 atoms): 16 s (192 k-points) and 28 s (384 k-points) on 16 vCPUs (AMD EPYC).", "r²SCAN single point (14 atoms, 192 k-points): 27 s on 16 vCPUs (AMD EPYC).", "Together these used 19 vCPU-minutes."]}}